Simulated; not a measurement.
{"formula": "NaScSi2O6", "space_group": "C2/c", "property": "orbital make-up of the electronic states", "method": {"name": "r²SCAN, with Löwdin's projections of the states", "program": "our DFT code", "known_error": "In our tests on 61 crystals, our DFT code and VASP agreed within 0.05 eV on a centre and 1 point on a share nine times in ten, but another choice of orbitals often changes a share by 10 to 60% of itself, and typically moves a centre by 0.1 eV, or by 0.3 for an early metal's d and 0.7 for a metal's p."}, "notes": ["Our DFT code projects the states on free atoms' orbitals, made orthogonal by Löwdin's method, and our own script averages over energy, so counts and shares are approximate.", "A shell's centre is the mean energy of the middle 80% of its filled states, over all its element's atoms, and its marks are the means around their 10% and 90% points. Its count includes its share of the bonds, so a formally empty shell has one too.", "What a shell has below the lowest energy that is counted, as in the 2s bands of N, O and F, is left out, so its count can be short.", "Energies are from the valence-band top, and states are counted down to −12 eV. A shell may have gaps between its marks, so its centre is a mean and needn't be a level. Weight in a distant band can pull a mark far out, and the centre too.", "The shares of the highest filled and the lowest empty state are means over any states that are degenerate with them. Those within 0.3 eV can differ, since a flatter band nearby can outweigh that state.", "The rest of the states lies in shells that aren't named, such as most elements' outer s, or in no orbital, as between the atoms. Most metals' empty p shells aren't projected on, so their neighbours' counts and shares take in part of that weight.", "The d shell of Sc is wide enough to take in part of the neighbours' states, so its weight in the filled states can be too high.", "The remaining notes are on the crystal's structure and ground state.", "The gap in r²SCAN is typically 20 to 30% too narrow, by our tests."], "structure": {"cell": {"a": 9.862, "b": 9.043, "c": 5.357, "beta": 107.41}, "sites": [["Na", "4e", 0, 0.1985, 0.25], ["Sc", "4e", 0, 0.6041, 0.25], ["Si", "8f", 0.2088, 0.0872, 0.7541], ["O", "8f", 0.1186, 0.4206, 0.1467], ["O", "8f", 0.1403, 0.2482, 0.6918], ["O", "8f", 0.1496, 0.0068, 0.9777]], "relaxed_in": "r²SCAN", "starting_structure": "a measured one from the Crystallography Open Database"}, "values": {"filled_shells": {"Sc 3d": {"electrons_per_atom": 1.2, "centre_eV": -2.69, "lower_mark_eV": -4.7, "upper_mark_eV": -0.8}, "Si 3p": {"electrons_per_atom": 0.9, "centre_eV": -4.19, "lower_mark_eV": -6.5, "upper_mark_eV": -1.8}, "O 2p": {"electrons_per_atom": 5.1, "centre_eV": -2.37, "lower_mark_eV": -5.5, "upper_mark_eV": -0.5}}, "shares_within_0.3_eV_of_the_valence_band_top_percent": {"O 2p": 96, "Sc 3d": 1, "Si 3p": 1, "the rest": 2}, "shares_within_0.3_eV_of_the_conduction_band_bottom_percent": {"Sc 3d": 87, "O 2p": 8, "Si 3p": 2, "the rest": 4}, "shares_of_the_highest_filled_state_percent": {"O 2p": 97, "Sc 3d": 1, "the rest": 2}, "shares_of_the_lowest_empty_state_percent": {"Sc 3d": 86, "O 2p": 6, "Si 3p": 3, "the rest": 5}}, "ground_state": {"method": "r²SCAN", "program": "our DFT code", "energy_above_hull_meV_per_atom": 0, "magnetic_order": "none"}, "run_times": {"this_property": ["Our DFT code, r²SCAN single point with density of states (20 atoms, 80 k-points, 891-point k-mesh for the density of states): 34 s on 16 vCPUs (AMD EPYC)."]}}